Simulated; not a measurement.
{"formula": "Cs6BaO4", "space_group": "P6_3mc", "property": "relaxed structure and formation energy", "method": {"name": "r²SCAN+rVV10", "program": "dft"}, "notes": ["A learned potential took the relaxation's first steps, and DFT finished it. No distortion of lower symmetry was looked for, except any that an order of spins or orbitals brings, so the crystal may be unstable against one.", "The hull is built from a list of measured and predicted phases of these elements, in the same method. Most of those were relaxed by a learned potential and then loosely by DFT, which in a few left the potential's cell as it was.", "A label such as Cs1 counts that element's sites, in the structure's order.", "The formation energy is relative to bcc Cs, bcc Ba and O₂ molecules.", "The gap in r²SCAN+rVV10 is typically 20 to 30% too narrow, by our tests."], "structure": {"cell": {"a": 9.899, "c": 7.15}, "sites": [["Cs", "6c", 0.1327, 0.8673, 0], ["Cs", "6c", 0.4607, 0.5393, 0.3266], ["Ba", "2b", "1/3", "2/3", 0.7339], ["O", "2b", "1/3", "2/3", 0.0775], ["O", "6c", 0.1909, 0.8091, 0.6207]], "relaxed_in": "r²SCAN+rVV10", "before_relaxation": {"source": "a calculated one from the Alexandria database", "space_group": "P6_3mc", "cell": {"a": 10.244, "c": 7.33}, "sites": [["Cs", "6c", 0.1337, 0.8663, 0], ["Cs", "6c", 0.4585, 0.5415, 0.3373], ["Ba", "2b", "1/3", "2/3", 0.7502], ["O", "2b", "1/3", "2/3", 0.0943], ["O", "6c", 0.1933, 0.8067, 0.634]]}}, "values": {"formation_energy_eV_per_atom": -1.481, "energy_above_hull_meV_per_atom": 11, "cohesive_energy_eV_per_atom": 3.14, "band_gap_eV": 2.08, "gap_is_direct": true, "least_direct_gap_eV": 2.08, "density_g_per_cm3": 5.47, "volume_Å3_per_atom": 27.58, "magnetic_order": "none", "dimensions_of_bonding": 3, "is_polar": true, "nearest_neighbours_Å": {"Ba–O": 2.46, "Cs–O": 2.82}, "neighbours": {"Cs1": "4 O (1 at 2.89, 2 at 3.03 and 1 at 3.48 Å) [CsO₄, with angles of 79, 99, 110 and 139°]", "Cs2": "5 O (1 at 2.82, 2 at 3.13 and 2 at 3.46 Å) [CsO₅ square pyramid; 1 more O at 3.96 Å]", "Ba": "4 O (1 at 2.46 and 3 at 2.57 Å) [BaO₄ tetrahedron]", "O1": "1 Ba at 2.46 Å and 6 Cs (3 at 2.82 and 3 at 3.48 Å)", "O2": "1 Ba at 2.57 Å and 7 Cs at 2.89 to 3.46 Å"}, "shortest_distances_of_other_pairs_Å": {"Cs–Ba": 3.59, "Cs–Cs": 3.7}, "lowest_mixture_of_other_formulas": [{"formula": "Cs2O", "space_group": "R-3m", "share_of_atoms": 0.818, "formation_energy_eV_per_atom": -1.195, "structure_is_from": "the Materials Project"}, {"formula": "BaO", "space_group": "Fm-3m", "share_of_atoms": 0.182, "formation_energy_eV_per_atom": -2.831, "structure_is_from": "the Materials Project"}], "energy_above_that_mixture_meV_per_atom": 11}, "notes_on_the_results": {"notes": ["Another structure of this formula, one built by analogy in space group P4_2/nmc, lies 38 meV per atom above the crystal.", "No moments survive from a start with parallel spins.", "The band gap is direct, at Γ."], "on_the_method": {"known_error": "On compounds with a large volume per atom in our tests, it missed measured formation enthalpies by 0.06 eV per atom and volumes by 1.7% on average. Its competing phases and elements may have used any of our builds. Put on one zero, their energies agreed within 0.13 meV per atom in nine of ten, but about one magnetic run in fifty ended in another state."}}, "run_times": {"relaxation_and_ground_state": ["The learned potential PET-MAD, first guess at the structure, which DFT may not use (22 atoms): 18 s on 4 vCPUs (AMD EPYC).", "r²SCAN+rVV10 single point, 2 runs (22 atoms): 20 s (36 k-points, spin-polarised) and 40 s (96 k-points) on 16 vCPUs (Intel Xeon).", "r²SCAN+rVV10 relaxation (22 atoms, 36 k-points, 6 steps): 9 s on 16 vCPUs (AMD EPYC).", "r²SCAN+rVV10 single point with band energies (22 atoms, 36 k-points, bands at 40 k-points): 14 s on 16 vCPUs (AMD EPYC).", "r²SCAN+rVV10 single point with band energies (22 atoms, 36 k-points, bands at 3 k-points): 28 s on 4 vCPUs (Intel Xeon).", "Together these used 25 vCPU-minutes."]}}